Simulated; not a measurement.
{"formula": "CsSmGeSe4", "space_group": "P2_12_12_1", "property": "relaxed structure and ground state", "method": {"name": "r²SCAN+D4", "program": "our DFT code", "in_general": "The crystal is relaxed with density functional theory in our DFT code, a plane-wave PAW code, using r²SCAN+D4, with spin. That is r²SCAN, a meta-GGA functional, with the D4 correction for dispersion forces. DFT starts from a learned potential's guess (PET-MAD or PET-OMat) where that lies near the starting structure, and from the starting structure too where the guess goes far. A few collinear magnetic orders are tried wherever a moment survives, and the relaxation keeps the starting symmetry unless such an order lowers it. All this is at 0 K, for perfectly ordered crystals, without zero-point energy, spin–orbit coupling or a Hubbard U. D4 adds an attraction between pairs of atoms, whose strength goes by their elements, their numbers of neighbours and their estimated charges, and a term for triples. For many elements the pairs' strength can change abruptly with the number of neighbours, which put steps of up to 40 meV per atom in the energies of their measured crystals as we scaled the cells. Such steps turned up with Be, Na, Mg, K, Ca, Cr, Mn, Fe, Co, Ni, Rb, Sr, Tc, Ru, Pd, In, Sn, Cs, Ba, Eu, Re, Os, Tl and Pb, though seldom with some of them. Smaller ones, of up to about 7 meV per atom, also turned up with some of the other elements, most often Mo and W.", "caveats": ["Sm's empty 4f level may really lie below the conduction band, and narrow the gap.", "Holding 4f in the core leaves false steps in formation energy. Beyond La's own error against measurement, our sesquioxides in plain r²SCAN are bound too weakly by 0.4 eV for each Pr, 0.25 for Nd and 0.1 for Sm, and too strongly by up to 0.1 for Tb to Er and 0.2 for Tm.", "The steps are smaller in alloys. The energy above competing phases mostly cancels these steps. A frozen 4f shell overstates the lanthanides' contraction. In our r²SCAN tests against measured cells, insulators' volumes were typically 2% too large with Pr or Nd and 1 to 2% too small with Dy to Tm, against 0.5% too large with Y, La or Lu.", "Our PAW files hold the 4f electrons of Sm in the core, as those of a trivalent ion, so its 4f moments and levels are left out unless a method treats that shell by name."]}, "notes": ["Sm is calculated as trivalent, with its 4f electrons held in the core, so their moment and levels are left out. Its PAW file is pslibrary's, regenerated by Quantum ESPRESSO 7.5's atomic code with an added f projector that was set by agreement with VASP.", "Holding 4f in the core leaves false steps in formation energy. Beyond La's own error against measurement, our sesquioxides in plain r²SCAN are bound too weakly by 0.4 eV for each Pr, 0.25 for Nd and 0.1 for Sm, and too strongly by up to 0.1 for Tb to Er and 0.2 for Tm. Gd's and Lu's, with 4f in the valence, are 0.15 and 0.2 too weak on that scale. The steps are smaller in alloys. The energy above competing phases mostly cancels these steps. A frozen 4f shell overstates the lanthanides' contraction. In our r²SCAN tests against measured cells, insulators' volumes were typically 2% too large with Pr or Nd and 1 to 2% too small with Dy to Tm, against 0.5% too large with Y, La or Lu. Sm's empty 4f level may really lie below the conduction band, and narrow the gap.", "The dispersion term of r²SCAN+D4 can change abruptly with an atom's number of neighbours. As we scaled measured crystals' cells, this put steps of up to 5 meV per atom in the energies of some with Cs. We didn't check this crystal or its elements' references for such a step. One could make its cell and energy wrong."], "values": {"volume_Å3_per_atom": 31.49, "density_g_per_cm3": 5.06, "band_gap_eV": 2.11, "least_direct_gap_eV": 2.12, "magnetic_order_without_4f_moments": "none"}, "structure": {"cell": {"a": 6.752, "b": 7.099, "c": 18.392}, "sites": [["Cs", "4a", -0.0059, 0.008, 0.0304], ["Sm", "4a", 0.207, 0.5173, 0.7266], ["Ge", "4a", 0.211, 0.0182, 0.3349], ["Se", "4a", 0.055, 0.7407, 0.8559], ["Se", "4a", 0.0626, 0.5152, 0.0884], ["Se", "4a", 0.096, 0.2567, 0.8485], ["Se", "4a", 0.1021, 0.0827, 0.2162]], "relaxed_in": "r²SCAN+D4", "starting_structure": "a measured one from the Crystallography Open Database", "before_relaxation": {"space_group": "P2_12_12_1", "cell": {"a": 6.707, "b": 7.067, "c": 18.334}, "sites": [["Cs", "4a", 0.007, 0.0073, 0.0307], ["Sm", "4a", 0.2068, 0.5184, 0.7265], ["Ge", "4a", 0.2108, 0.0177, 0.3356], ["Se", "4a", 0.0556, 0.7395, 0.8564], ["Se", "4a", 0.0641, 0.5145, 0.0879], ["Se", "4a", 0.0958, 0.2576, 0.8492], ["Se", "4a", 0.1034, 0.0794, 0.2161]]}}, "measured": ["Measured at 298 K: a = 6.707 Å, b = 7.067 Å and c = 18.334 Å (Martin and Dorhout, Inorganic Chemistry, 2003; COD 4310304). The relaxed volume is 1.4% larger. In the measured cell, the relaxed fractional coordinates put every atom within 0.09 Å of its measured place."], "notes_on_the_results": {"notes": ["Relaxed CsSmGeSe₄: space group P2_12_12_1, 28 atoms in the primitive cell, 31.49 Å³ per atom, 5.06 g/cm³", "Neighbours: Cs has 9 Se at 3.53 to 4.42 Å and 1 Ge at 4.12 Å [1 more Se at 4.67 Å]. Sm has 7 Se at 2.95 to 3.12 Å. Ge has 4 Se (1 at 2.32, 1 at 2.35 and 2 at 2.36 Å) [GeSe₄ tetrahedron, angles 102 to 116°]. Se1 and Se3 have 1 Ge at 2.36 Å, 2 Sm at 3.00 to 3.05 Å and 2 Cs at 3.75 to 4.03 Å. Se2 has 1 Ge at 2.32 Å, 1 Sm at 2.99 Å and 4 Cs (3 at 3.65 to 3.78 and 1 at 4.42 Å). Se4 has 1 Ge at 2.35 Å, 2 Sm at 2.95 and 3.12 Å and 1 Cs at 3.53 Å. The shortest Sm–Ge distance is 3.54 Å.", "DFT ends in this structure both from the starting structure and from a learned potential's guess.", "Formation energy: −1.363 eV per atom, from bcc Cs (space group Im-3m), rhombohedral Sm (space group R-3m), Ge (space group Fd-3m) and trigonal Se (space group P3_121).", "Magnetism: no moments survive from a start with parallel spins. Sm's 4f moment is left out, since its 4f electrons are held in the core.", "Band gap (r²SCAN+D4): 2.11 eV, indirect, from Γ to the zone-boundary point k = (0.5, 0, 0). The least direct gap is 2.12 eV, at Γ. Here k is in the reciprocal axes of the conventional cell."]}, "run_times": {"this_calculation": ["The learned potential PET-OMat, first guess at the structure, which DFT may not use (28 atoms): 8 s on 4 vCPUs (AMD EPYC).", "Our DFT code, r²SCAN+D4 single point, 2 runs (28 atoms, 12 k-points, spin-polarised): 61 to 86 s each on 4 vCPUs.", "Our DFT code, r²SCAN+D4 single point (28 atoms, 50 k-points): 23 s on 16 vCPUs (AMD EPYC).", "Our DFT code, r²SCAN+D4 relaxation, 2 runs (28 atoms): 28 s (12 k-points, 7 steps) and 53 s (8 k-points, 5 steps) on 16 vCPUs (Intel Xeon).", "Our DFT code, r²SCAN+D4 single point with band energies, 2 runs (28 atoms, 12 k-points): 19 s (bands at 16 k-points) and 27 s (bands at 33 k-points) on 16 vCPUs.", "Together these used 50 vCPU-minutes."]}}